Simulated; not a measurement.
{"formula": "AsTeSe3", "space_group": "P2_1/m", "property": "Bader charges", "method": {"name": "r²SCAN+rVV10, with Bader's analysis of the density", "program": "our DFT code", "known_error": "In our tests on over 100 crystals, our DFT code's and VASP's mean charges of an element differed by 0.01 e in the median, and by about 0.3 e at most, in perchlorates, where our DFT code's match a calculation with all the electrons."}, "notes": ["Sites are numbered by element in the order of the structure's list, and are given only where an element's atoms differ by 0.05 e or more.", "A Bader charge is not an oxidation state: in a salt it's usually smaller, and in an alloy it also counts how the atoms share the space.", "Our own script averages the atoms' charges, and gives any maximum of the density on a bond between two like atoms of a non-metal or metalloid to those atoms.", "Electrons between the atoms, as in an electride, count as an atom's unless the density has a maximum there.", "The values leave out spin–orbit coupling."], "values": {"mean_charges_e": {"As": 0.55, "Te": 0.64, "Se": -0.39}, "charges_of_unlike_sites_e": {"Se1": -0.35, "Se2": -0.36, "Se3": -0.47}, "mean_basin_volumes_Å3": {"As": 18.8, "Te": 26.4, "Se": 28.7}}, "structure": {"cell": {"a": 7.44, "b": 3.771, "c": 9.359, "beta": 90.07}, "sites": [["As", "2e", 0.0548, 0.25, 0.1927], ["Te", "2e", 0.4418, 0.25, 0.8095], ["Se", "2e", 0.0387, 0.25, 0.648], ["Se", "2e", 0.3959, 0.25, 0.3438], ["Se", "2e", 0.7775, 0.25, 0.0265]], "relaxed_in": "r²SCAN+rVV10", "starting_structure": "a calculated one from the Alexandria database"}, "ground_state": {"method": "r²SCAN+rVV10", "program": "our DFT code", "energy_above_hull_meV_per_atom": 87, "magnetic_order": "none"}, "run_times": {"this_property": ["Our DFT code, r²SCAN+rVV10 single point with Bader charges (10 atoms, 336 k-points): 18 s on 16 vCPUs (AMD EPYC)."]}}